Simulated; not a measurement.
{"film": "amorphous In–Ga–Zn oxide (In:Ga:Zn = 1:2:1)", "defect": "one added H", "method": "Plane-wave PAW DFT in VASP 6.6.1, with the potentials In_d, Ga_d_GW, Zn, O and H, at 450 eV, in a periodic amorphous cell of about 72 metal atoms, made self-consistent at the one k-point (¼, ¼, ¼). Each run begins with a rough one in PBEsol, which in a charged cell gives a BRMIX warning, as it starts from neutral atoms. Every run is a single point at a structure that r²SCAN relaxed in our DFT code, in a cell that a learned potential had quenched. A defect's structure is a minimum from a search about one site. It needn't be the lowest there, nor its charge the stable one. The cell has one defect for about 100 O, and a uniform background cancels any charge. Its O are matched to the perfect film's by the least movement, which also names any vacant site, and a distance from the defect is from the nearest of that site and its H. r²SCAN and LAK are meta-GGAs, and HSE06 is a screened hybrid. A shift is a core electron's binding energy, as XPS sees it, less its element's mean in the perfect cell. An initial-state shift has no hole, and is that of the depth of r²SCAN's 1s level, for the metals too. A shift with the hole comes from the cost in total energy of taking an electron from one atom's O 1s, In 3d, Ga 2p or Zn 2p shell and out of the cell, while the valence electrons relax, without spin, and the atoms and the other core electrons are held. That cost less the 1s level's depth is set against its mean over eight O, or two atoms of that metal, drawn at random from the perfect cell, and the difference is added to the initial-state shift. A defect's cell is aligned with the perfect one on the levels of the half of the atoms that lie furthest from the defect. The atoms described are any hydroxyl's O, the nearest metal to any H on metal and, where electrons are trapped, the nearby metal or pair of metals whose spheres gain most s electrons in r²SCAN. Beside an H, those must also match the metals that hold the electrons in our DFT code. If that leaves no O or no metal, the most changed one is added, which is that within 4 Å whose 1s level the defect moves most, up or down. In, Ga and Zn count as bonded to O within 2.65, 2.35 and 2.5 Å, and to H within 2.45, 2.2 and 2.25, and H to O within 1.3.", "film's_making": "The film is modelled by 8 cubic, periodic and stoichiometric cells of 171 atoms, with no surface and no hydrogen of their own. A learned potential cooled each from a melt, at 10 K/ps from 1,900 to 700 K, at no pressure. r²SCAN relaxed the cells to zero pressure, though a cube keeps a shear stress of about 1 GPa, and aged them: it put a vacancy (neutral, and +2) or a proton at each O, or a hydride beside each metal atom, relaxed, undid that and relaxed again, and kept any form that was over 0.04 eV lower with no O–O or metal–metal bond. A wider search can still find lower ones. A sputtered or ALD film isn't made so, and its structure may differ.", "known_errors": "An initial-state shift can have the wrong sign beside a defect: in our first 450 or so defects, r²SCAN's hole added 0.4 to 1.0 eV at a hydroxyl, and took 0.3 to 1.0 eV from a metal with trapped electrons, 0.2 ± 0.1 from a hydride's metal and 0.1 ± 0.2 from an O beside a vacancy. Beside a charged defect that was alone, with no free carriers, the shifts would be roughly 0.2 eV higher for each positive charge and lower for each negative one, which can be 100% of them, and that isn't added. The few drawn atoms leave the zero of the shifts with a hole unsure by about 0.04 eV, or 8% of a shift of 0.5 eV. In five defects' cells, a cutoff of 600 eV or four k-points moved r²SCAN's shifts by at most 0.01 eV, or 2% of their mean size. Between gases, such shifts were within about 5% of those of PySCF with all electrons, though each metal had only two or three gases. No larger cell was tried, and no second code has repeated a film.", "lab_check": "Against hydroxyls' measured O 1s shifts in eight crystalline hydroxides and oxyhydroxides, r²SCAN's were 14% (0.16 eV) off on average, mostly too small, which passes our bar of 25%. LAK's and HSE06's were 12% off. In amorphous InGaZnO₄, ZnGa₂O₄ and ZnAl₂O₄, seven separations of O 1s from a metal's line, less the same in that metal's own oxide, were 92% (0.23 eV) off in r²SCAN, which misses that bar, though the sources themselves scatter by 0.1 to 0.3 eV. The shifts of metal–metal bonds in GaSe and InSe had the right sign and were 33% too small, but are too few for a test. No shift at a vacancy or a hydride was checked.", "series": "XPS shifts: added H atoms in amorphous In–Ga–Zn oxide (In:Ga:Zn = 1:2:1)", "cell": {"name": "cell 2, site 124", "atoms_with_no_defect": "In18 Ga36 Zn18 O99", "side_Å": 12.88, "film's_density_g/cm³": 5.66}, "charge": "−1", "hydrogen_is": "a hydroxyl", "atoms_within_4_Å_of_the_defect_or_described_below,_by_their_numbers_in_this_cell,_xyz_in_Å": "H 171: 0.00 0.00 0.00; O 84: 0.61 -0.75 -0.11; O 123: -1.02 -0.50 2.00; O 83: 1.14 2.05 -0.45; Ga 19: 0.41 -1.69 1.70; In 16: 2.35 0.31 -0.80; O 85: 1.04 1.72 2.17; Ga 50: -0.60 1.15 2.76; O 109: -1.93 2.27 -0.68; O 126: -0.76 0.73 -2.99; O 124: 2.07 -0.99 2.29; In 12: -0.20 2.55 -2.01; O 105: 0.05 -3.26 0.74; Ga 32: -2.73 -1.15 1.54; In 11: -0.12 -1.20 -3.14; O 79: 1.97 -0.78 -2.62; O 130: -2.70 -2.24 0.07; O 137: -0.23 -3.00 -2.04; Ga 33: 1.45 3.31 0.90; Ga 47: 2.43 0.74 2.83; O 102: -3.64 0.38 1.17; Ga 29: -3.54 1.51 -0.31; O 114: -1.76 2.53 2.40; Ga 31: -1.64 -3.42 -0.93; In 2: 1.38 -3.56 -0.88; Ga 46: 4.52 1.19 0.48", "about_this_form": ["A wider search in r²SCAN has since found a lower form at this site and charge.", "Its H is bonded as at charge +1, and metals nearby trap the two further electrons. Except in Ga-rich films with no In, such forms nearly always lie over their site's form at +1 in HSE06, even with the Fermi level at the conduction edge.", "The film doesn't go back once this defect is undone, so its changes include a lasting rearrangement."], "atoms": [{"line": "O 1s of atom 84", "is": "a hydroxyl's O", "neighbours_(and_how_many_O_each_metal_has)": "Ga at 2.05 Å (5 O), In at 2.15 Å (3 O); H at 0.969 Å", "from_the_defect_Å": 0.97, "in_the_perfect_film": "Ga at 1.84 Å (4 O), Zn at 2.00 Å (4 O), In at 2.07 Å (5 O)", "moved_from_there_Å": 3.19, "initial-state_shift_in_r²SCAN_eV": 0.36, "of_which_the_change_from_the_perfect_film_eV": 0.36, "shift_with_the_hole_eV": {"r²SCAN": 1.07, "LAK": 1.22, "HSE06": 1.06}}, {"line": "In 3d of atom 16", "is": "a metal with a share of the trapped electrons", "neighbours": "O at 2.15, 2.15 and 2.15 Å; nearest metal Ga at 2.67 Å", "from_the_defect_Å": 2.5, "in_the_perfect_film": "O at 2.07, 2.10, 2.17, 2.20 and 2.24 Å; nearest metal Ga at 2.94 Å", "moved_from_there_Å": 1.03, "s_electrons_gained_in_r²SCAN": 0.15, "initial-state_shift_in_r²SCAN_eV": 0.33, "of_which_the_change_from_the_perfect_film_eV": -0.02, "shift_with_the_hole_eV": {"r²SCAN": -0.06, "LAK": -0.06, "HSE06": -0.08}}, {"line": "Ga 2p of atom 46", "is": "a metal with a share of the trapped electrons", "neighbours": "O at 1.84, 1.86 and 1.89 Å; nearest metal In at 2.67 Å", "from_the_defect_Å": 4.7, "in_the_perfect_film": "O at 1.80, 1.83, 1.84 and 1.86 Å; nearest metal Zn at 3.07 Å", "moved_from_there_Å": 0.38, "s_electrons_gained_in_r²SCAN": 0.06, "initial-state_shift_in_r²SCAN_eV": 0.27, "of_which_the_change_from_the_perfect_film_eV": 0.33, "shift_with_the_hole_eV": {"r²SCAN": -0.17, "LAK": -0.23, "HSE06": -0.17}}], "other_atoms_within_4_Å": {"columns": "the atom (and its neighbours), its distance from the defect in Å, its initial-state shift in r²SCAN, and the change in that from the perfect film, in eV", "rows": ["O 123 (Ga3) 2.30 0.62 -0.20", "O 83 (In2Ga) 2.39 -0.73 -0.36", "Ga 19 (5 O, was 4 O) 2.43 0.26 -0.04", "O 85 (Ga3) 2.96 -0.20 0.02", "Ga 50 (4 O) 3.05 0.17 -0.08", "O 109 (In2Ga) 3.06 -0.33 0.01", "O 126 (In2Ga) 3.17 -0.22 -0.20", "O 124 (Ga2Zn) 3.24 0.39 0.03", "In 12 (6 O) 3.25 -1.07 -0.33", "O 105 (In2Ga) 3.34 0.05 -0.12", "Ga 32 (4 O) 3.34 0.35 0.07", "In 11 (5 O) 3.37 -0.11 0.06", "O 79 (In2Ga) 3.37 0.14 -0.26", "O 130 (Ga3) 3.51 0.34 -0.03", "O 137 (In2Ga) 3.64 0.45 -0.03", "Ga 33 (5 O) 3.72 -0.28 -0.03", "Ga 47 (4 O) 3.80 0.01 -0.04", "O 102 (InGa2) 3.84 0.33 0.05", "Ga 29 (4 O) 3.86 -0.11 0.02", "O 114 (In3Ga) 3.91 0.14 -0.01", "Ga 31 (4 O) 3.91 0.30 0.08", "In 2 (4 O) 3.92 0.45 0.18"]}, "initial-state_shifts_in_r²SCAN_of_the_cell's_98_O_other_than_a_hydroxyl's": {"mean_change_from_the_perfect_film_of_the_12_within_4_Å_eV": -0.09, "greatest_eV": {"here": 0.91, "at_the_same_sites_in_the_perfect_film": 0.82}, "number_over_+0.8_eV": {"here": 1, "at_the_same_sites_in_the_perfect_film": 1}}, "rough_addition_to_the_shifts_beside_the_defect_if_it_were_alone,_with_no_background_or_free_carriers,_as_a_point_charge_in_the_film's_calculated_static_permittivity_eV": -0.22, "mean_seconds_for_one_hole_on_16_vCPUs,_with_the_last_two_starting_from_r²SCAN's_orbitals": {"the start in PBEsol": 294, "r²SCAN": 494, "LAK": 489, "HSE06": 3170}, "run_times": ["r²SCAN ground state, with core levels and field gradients, in VASP, 2 runs (171 to 172 atoms): 745 to 778 s each on 16 vCPUs (AMD EPYC).", "single points with a core hole in r²SCAN, then LAK, then HSE06, in VASP, 3 runs (172 atoms): 3,945 to 5,284 s each on 16 vCPUs (AMD EPYC, Intel Xeon).", "LAK ground state, with core levels and field gradients, in VASP (172 atoms): 1,079 s on 16 vCPUs (AMD EPYC).", "HSE06 ground state, with core levels and field gradients, in VASP (172 atoms): 2,835 s on 16 vCPUs (AMD EPYC)."]}